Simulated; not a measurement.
{"material": "Fm-3m NbN(100) on Pm-3m LuMg(110)", "family": "joints between two conductors", "design": {"substrate": "LuMg", "film": "NbN", "fit": 1}, "method": "One abrupt interface between two stoichiometric slabs in vacuum, at 0 K, with the film strained to the substrate. Indices are on the axes of each space group's standard setting. Each crystal was relaxed beforehand in r²SCAN+rVV10 in VASP. The learned potential PET-MAD ranked its faces and endings, and with D3 chose the arrangement, and but for magnetic metals and some other magnets set the film's thinning and inner displacements and each slab's far face, which DFT holds as they are. r²SCAN+rVV10 in our DFT code (PAW, 480 eV, dipole correction) relaxed up to 6 Å on each side of the interface, and the same atoms of each slab alone, for up to three pairs of endings. The values are those of the pair with the highest work of separation less the cost of its two cuts, which is the potential's less what the bare slabs gain in DFT.", "check_against_measurements": {"summary": "The works were compared with published values for 30 pairs. The 6 pairs of solid elements, whose values rest on estimated surface energies, were 0.27 J/m² off (root mean square), but the 24 of a metal on a carbide, nitride or boride, mostly measured as liquid drops and then raised by 28% (the median by which the solid metals' calculated surface energies exceed their liquids' measured surface tensions), were 1.3 J/m² too high on average, and their differences hardly beat predicting none (1.15 against 1.26 J/m²). The work functions of 41 faces, nearly all of elements, were 0.31 eV off, and 0.11 eV too low on average. Works between other compounds, and the distance, are unchecked. About a fifth of the library was added after this comparison: most of its magnets, ordered alloys and semimetals, every crystal of over 24 atoms, and those with Pr, Nd or a noble gas.", "properties": {"work of separation": {"bar": "missed, with an error in a change of 1.18 J/m², against a bar of 0.45 and 1.44 for predicting no change", "least_change_taken_as_resolved": "1.45 J/m²"}, "contact potential": {"bar": "missed, with an error in a change of 0.41 eV, against a bar of 0.30 and 0.82 for predicting no change", "least_change_taken_as_resolved": "0.45 eV"}}}, "known_limit": "Where our DFT code holds a lanthanide's 4f shell in the core, it uses pslibrary's PAW files with an added f projector. That projector was set by agreement with VASP, so a repeat in VASP isn't wholly independent.", "warnings": ["The 4f electrons of Lu are held in the core, as for a trivalent atom, by pslibrary's PAW files with an added f projector that was set by agreement with VASP.", "Nothing tests how far the two crystals would react in time, or whether this interface could be grown. Other faces, endings or oxygen contents can give very different values."], "substrate": {"formula": "LuMg", "space_group": "Pm-3m", "lattice_lengths_A": [3.71, 3.71, 3.71], "face": "(110)", "cells_in_the_ending": 1, "outer_planes_before_relaxing": "LuMg, LuMg at 2.6 Å", "on_the_relaxed_bare_face": "each element's outermost atom lies at a depth of 0.0 Å for Mg and 0.3 Å for Lu", "bare_work_function_eV": 3.9}, "film": {"formula": "NbN", "space_group": "Fm-3m", "lattice_lengths_A": [4.404, 4.404, 4.404], "face": "(100)", "cells_in_the_ending": 1, "outer_planes_before_relaxing": "NbN, NbN at 2.2 Å", "on_the_relaxed_bare_face": "each element's outermost atom lies at a depth of 0.0 Å for N and 0.3 Å for Nb", "note": "The lattice lengths are the unstrained crystal's, and the bare levels the strained film's.", "bare_work_function_eV": 3.15}, "fit": "6 cells of NbN(100) on 3 of LuMg(110), with [011] along [1-11], in 58.4 Å² and 102 atoms; the film is strained by +3.2% and −2.7% in the plane and +0.2% along its normal", "values": {"work_of_separation_J_per_m2": 2.67, "shortest_distance_across_A": 2.2, "contact_potential_eV": -0.75}, "standard_errors": {}, "definitions": {"work_of_separation_J_per_m2": "The energy to part the interface into two relaxed slabs, with the film still strained.", "shortest_distance_across_A": "The shortest distance between an atom of the substrate and one of the film.", "contact_potential_eV": "The film's work function less the substrate's, on the bare faces that join."}, "search": ["the learned potential PET-MAD, with D3's dispersion, relaxed 32 placings, and has a work of separation of 2.67 J/m² for this one", "LuMg ends, before relaxing and in one cell of its face, in LuMg, LuMg at 2.6 Å", "NbN ends, before relaxing and in one cell of its face, in NbN, NbN at 2.2 Å"], "other_endings": [], "bonding": "shortest distance across 2.20 Å (N–Mg, the film's atom first); contacts within 1.17 times their covalent radii and 0.7 Å of both atoms' shortest: N–Mg 5.1 per nm² at 2.20–2.29 Å, N–Lu 5.1 per nm² at 2.22–2.26 Å", "structure": {"cell_A": [[3.71, 5.246, 0.0], [-7.419, 5.246, 0.0], [0.0, 0.0, 38.4]], "symbols": "Lu Mg Lu Mg Lu Mg Lu Mg Lu Mg Lu Mg Lu Mg Lu Mg Lu Mg Lu Mg Lu Mg Lu Mg Lu Mg Lu Mg Lu Mg Nb N Nb N Nb N Nb N Nb N Nb N Nb N Nb N Nb N Nb N Nb N Nb N Nb N Nb N Nb N Nb N Nb N Nb N Nb N Nb N Nb N Nb N Nb N Nb N Nb N Nb N Nb N Nb N Nb N Nb N Nb N Nb N Nb N Nb N Nb N Nb N", "substrate_atoms": 30, "positions_from_the_learned_potential_A": [[-3.71, 5.24, 7.42], [-1.85, 7.87, 7.21], [-3.71, 7.87, 9.81], [-1.85, 5.25, 9.94], [-3.71, 5.25, 12.47], [-1.85, 7.87, 12.47], [-3.78, 7.73, 15.07], [-1.71, 5.31, 15.11], [-3.71, 5.23, 17.62], [-1.87, 7.85, 17.78], [-7.42, 5.24, 7.42], [-5.56, 7.87, 7.21], [-0.0, 2.62, 9.81], [-5.56, 5.25, 9.94], [0.0, 0.0, 12.47], [-5.56, 7.87, 12.47], [-0.0, 2.63, 15.03], [-5.73, 5.18, 15.12], [-4.16, 9.83, 17.69], [1.38, 2.0, 17.78], [0.0, 5.24, 7.42], [-1.85, 2.62, 7.21], [-0.0, 7.87, 9.81], [1.86, 5.25, 9.94], [0.0, 5.25, 12.47], [-1.85, 2.62, 12.47], [-3.65, 2.75, 15.08], [1.87, 5.25, 14.92], [0.42, 5.85, 17.67], [-1.41, 3.18, 17.8], [0.39, 5.8, 30.93], [-1.77, 5.37, 31.19], [-1.76, 5.38, 29.0], [0.4, 5.82, 28.82], [0.39, 5.81, 26.65], [-1.77, 5.37, 26.65], [-1.59, 5.67, 24.55], [0.58, 6.13, 24.39], [0.47, 6.11, 22.11], [-1.65, 5.54, 22.35], [-1.58, 5.62, 20.1], [0.59, 6.06, 19.95], [2.87, 4.06, 30.93], [0.7, 3.62, 31.19], [0.71, 3.63, 29.0], [2.87, 4.07, 28.82], [2.86, 4.06, 26.65], [0.7, 3.62, 26.65], [0.9, 3.97, 24.57], [-4.36, 9.55, 24.38], [-4.33, 9.52, 22.11], [0.93, 3.94, 22.34], [0.87, 3.85, 20.11], [-4.33, 9.6, 19.95], [-2.08, 7.55, 30.93], [-4.24, 7.12, 31.19], [-4.23, 7.13, 29.0], [-2.07, 7.56, 28.82], [-2.08, 7.56, 26.65], [-4.25, 7.12, 26.65], [-4.0, 7.38, 24.56], [-1.85, 7.88, 24.4], [-1.86, 7.75, 22.15], [-4.07, 7.37, 22.33], [-3.97, 7.44, 20.08], [-1.88, 7.86, 19.98], [-1.46, 3.18, 30.93], [-3.62, 2.75, 31.19], [-3.62, 2.76, 29.0], [-1.45, 3.19, 28.82], [-1.46, 3.18, 26.65], [-3.63, 2.75, 26.65], [-3.4, 3.06, 24.56], [-1.25, 3.46, 24.4], [-1.2, 3.37, 22.14], [-3.4, 3.06, 22.33], [-3.49, 2.97, 20.09], [-1.3, 3.44, 19.96], [1.01, 1.43, 30.93], [-1.15, 1.0, 31.19], [-1.14, 1.01, 29.0], [1.02, 1.44, 28.82], [1.01, 1.44, 26.65], [-1.15, 1.0, 26.65], [-0.92, 1.26, 24.55], [1.23, 1.78, 24.39], [1.14, 1.7, 22.14], [-1.04, 1.17, 22.34], [-0.92, 1.33, 20.11], [-6.17, 7.01, 19.94], [-3.93, 4.93, 30.93], [-6.1, 4.49, 31.19], [-6.09, 4.5, 29.0], [-3.93, 4.94, 28.82], [-3.94, 4.93, 26.65], [-6.1, 4.5, 26.65], [-5.93, 4.84, 24.57], [-3.76, 5.21, 24.37], [-3.81, 5.21, 22.08], [-5.93, 4.73, 22.35], [-5.87, 4.88, 20.1], [-3.72, 5.21, 19.89]], "relaxed_positions_A": [[-3.71, 5.24, 7.42], [-1.85, 7.87, 7.21], [-3.71, 7.87, 9.81], [-1.85, 5.25, 9.94], [-3.71, 5.25, 12.47], [-1.85, 7.87, 12.47], [-3.8, 7.69, 15.09], [-1.76, 5.29, 15.1], [-3.71, 5.18, 17.66], [-1.9, 7.83, 17.83], [-7.42, 5.24, 7.42], [-5.56, 7.87, 7.21], [-0.0, 2.62, 9.81], [-5.56, 5.25, 9.94], [0.0, 0.0, 12.47], [-5.56, 7.87, 12.47], [0.09, 2.77, 15.02], [-5.8, 5.17, 15.19], [-4.29, 9.7, 17.74], [1.3, 1.85, 17.8], [0.0, 5.24, 7.42], [-1.85, 2.62, 7.21], [-0.0, 7.87, 9.81], [1.86, 5.25, 9.94], [0.0, 5.25, 12.47], [-1.85, 2.62, 12.47], [-3.69, 2.73, 15.11], [1.93, 5.36, 14.97], [0.21, 5.64, 17.68], [-1.54, 2.91, 17.7], [0.52, 6.04, 30.94], [-1.64, 5.6, 31.2], [-1.64, 5.61, 29.01], [0.53, 6.05, 28.83], [0.52, 6.04, 26.66], [-1.65, 5.6, 26.66], [-1.8, 5.66, 24.51], [0.47, 6.09, 24.4], [0.4, 6.12, 22.11], [-1.71, 5.5, 22.3], [-1.8, 5.71, 20.14], [0.42, 5.89, 19.92], [2.99, 4.29, 30.94], [0.83, 3.85, 31.2], [0.84, 3.86, 29.01], [3.0, 4.3, 28.83], [2.99, 4.29, 26.66], [0.83, 3.86, 26.66], [0.89, 4.01, 24.56], [-4.45, 9.43, 24.4], [-4.37, 9.43, 22.11], [0.9, 3.97, 22.3], [0.7, 3.7, 20.14], [-4.45, 9.47, 19.95], [-1.95, 7.79, 30.94], [-4.12, 7.35, 31.2], [-4.11, 7.36, 29.01], [-1.95, 7.8, 28.83], [-1.96, 7.79, 26.66], [-4.12, 7.35, 26.66], [-3.98, 7.2, 24.52], [-1.88, 7.89, 24.44], [-1.92, 7.76, 22.2], [-4.16, 7.28, 22.29], [-3.96, 7.28, 20.12], [-1.86, 7.92, 20.02], [-1.34, 3.42, 30.94], [-3.5, 2.98, 31.2], [-3.49, 2.99, 29.01], [-1.33, 3.43, 28.83], [-1.34, 3.42, 26.66], [-3.5, 2.98, 26.66], [-3.36, 2.98, 24.56], [-1.24, 3.46, 24.42], [-1.2, 3.34, 22.18], [-3.45, 3.03, 22.28], [-3.39, 2.82, 20.1], [-1.36, 3.43, 19.92], [1.14, 1.67, 30.94], [-1.03, 1.23, 31.2], [-1.02, 1.24, 29.01], [1.15, 1.68, 28.83], [1.13, 1.67, 26.66], [-1.03, 1.23, 26.66], [-0.98, 1.18, 24.49], [1.19, 1.78, 24.44], [1.03, 1.75, 22.22], [-1.12, 1.1, 22.28], [-1.08, 1.21, 20.14], [-6.24, 6.96, 20.0], [-3.81, 5.16, 30.94], [-5.97, 4.73, 31.2], [-5.96, 4.74, 29.01], [-3.8, 5.17, 28.83], [-3.81, 5.17, 26.66], [-5.98, 4.73, 26.66], [-6.13, 4.82, 24.55], [-3.92, 5.04, 24.38], [-3.91, 5.1, 22.11], [-6.02, 4.74, 22.3], [-6.01, 4.89, 20.12], [-3.86, 5.04, 19.9]], "largest_force_eV_per_A": 0.084}, "run_times": ["structure search with the learned potential PET-MAD and D3 (102 atoms): 189 s on 16 vCPUs (AMD EPYC).", "r²SCAN+rVV10 relaxation of a slab in our DFT code, 4 runs (30 to 102 atoms): 56 to 2,198 s each on 16 vCPUs (AMD EPYC).", "r²SCAN+rVV10 single point of a slab in our DFT code, 2 runs (30 to 102 atoms): 41 to 800 s each on 16 vCPUs (AMD EPYC).", "r²SCAN+rVV10 relaxation of a slab in our DFT code (72 atoms): 201 s on 16 vCPUs (AMD EPYC).", "r²SCAN+rVV10 single point of a slab in our DFT code (72 atoms): 71 s on 16 vCPUs (AMD EPYC)."]}